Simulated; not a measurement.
{"formula": "Cu2ZnSiTeSe3", "space_group": "Cm", "property": "quasiparticle band gap", "method": {"name": "G₀W₀ from r²SCAN with the DFT code's correction for the incomplete basis, without phonons or spin–orbit coupling, but for the values that name the coupling", "program": "The DFT code, with the basis correction from", "known_error": "In our tests on 40 compounds of Cu, G₀W₀ from r²SCAN with the basis correction and the self-energy's diagonal alone missed 26 measured band gaps by 0.3 eV on average (by 14% in the median) and by 0.8 at worst, and was too wide in 6 and too narrow in 20. It lay from 0.19 eV below to 0.78 eV above the 14 measured optical gaps, which excitons can lower, and differed from them by 7% in the median. Spin–orbit coupling was included in those tests."}, "notes": ["For the gap with spin–orbit coupling, each band edge is moved as the coupling moves it in r²SCAN."], "values": {"band_gap_eV": 1.41, "gap_type": "direct", "valence_top_at": "Γ", "conduction_bottom_at": "Γ", "least_direct_gap_eV": 1.41, "numerical_error_eV": 0.25, "quasiparticle_weight_at_valence_top": 0.72, "quasiparticle_weight_at_conduction_bottom": 0.77, "gap_between_the_same_states_in_r²SCAN_eV": 0.67, "gap_between_the_same_states_with_bare_exchange_eV": 8.2, "band_gap_with_spin_orbit_eV": 1.37, "least_direct_gap_with_spin_orbit_eV": 1.37}, "structure": {"cell": {"a": 8.013, "b": 7.932, "c": 6.888, "beta": 124.97}, "sites": [["Cu", "4b", 0, 0.2351, 0], ["Zn", "2a", 0.4957, 0, 0.4789], ["Si", "2a", 0.9779, 0, 0.4797], ["Te", "2a", 0.3614, 0, 0.7488], ["Se", "2a", 0.873, 0, 0.7303], ["Se", "4b", 0.3649, 0.264, 0.2343]], "relaxed_in": "r²SCAN", "starting_structure": "a calculated one from the Open Quantum Materials Database"}, "ground_state": {"method": "r²SCAN", "program": "dft", "energy_above_hull_meV_per_atom": 30, "band_gap_eV": 0.67, "band_gap_with_spin_orbit_eV": 0.63, "magnetic_order": "none"}, "notes_on_the_results": {"notes": ["On 72 k-points, with the screening and the empty bands cut off at 100 eV, G₀W₀'s gap is an unconverged 1.08 eV between the final edge states. Extrapolating the mesh, from 32 and 72 points, changes that by +0.05 eV. The DFT code's own correction for the incomplete basis, taken from two further runs on that finer mesh, one without it and one with it and with the program's own choice of bands and screening cutoff, changes it by +0.28 eV. The numerical error is about ±0.25 eV, mostly from the basis. The basis's share of that error isn't measured for this crystal, but is taken as 40% of the correction, and at least 0.25 eV.", "The compact d levels of Cu and Zn converge very slowly with the basis in GW, so where they form a band edge, the gap rests on the DFT code's correction for that basis, and may be off by a few tenths of an eV. Its accuracy isn't established for Zn, where the error may be larger.", "As is usual, this G₀W₀ takes only the self-energy's diagonal, and linearises the quasiparticle equation. The weights Z are from the runs without the basis correction.", "The DFT code gives the quasiparticle levels and their correction for the basis, and our own scripts extrapolate them in k-points and interpolate them onto a denser mesh of k-points."]}, "run_times": {"this_property": ["G₀W₀@r²SCAN quasiparticle energies with their ground state, 2 runs (8 atoms, 466 bands, 100 eV screening cutoff): 18 s (32 k-points) and 44 s (72 k-points) on 16 vCPUs (AMD EPYC).", "r²SCAN single point with band energies, 2 runs (8 atoms, 128 k-points): 10 s (bands at 1 k-point) and 19 s (bands at 30 k-points) on 4 vCPUs (AMD EPYC).", "G₀W₀@r²SCAN quasiparticle energies without the basis correction, with their ground state (8 atoms, 72 k-points, 466 bands, 100 eV screening cutoff): 1.9 min on 4 vCPUs (Intel Xeon).", "G₀W₀@r²SCAN quasiparticle energies with the basis correction, with their ground state (8 atoms, 72 k-points, 305 bands, 100 eV screening cutoff): 2.6 min on 4 vCPUs (Intel Xeon).", "r²SCAN+SOC single point with band energies (8 atoms, 75 k-points, with a search for the band edges over many further k-points): 19 s on 16 vCPUs (AMD EPYC).", "Together these used 42 vCPU-minutes."]}}